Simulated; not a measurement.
{"step": "CC(O)CHC(C)O* → CC(O)CHCO* + C*", "face": "Mo(111)", "about": "Part of a network of reactions for the thermal atomic layer deposition of Mo on itself. The slab was cut from the crystal at rev-vdW-DF2's lattice (a = 3.149 Å), and is 9.7 Å thick, with its lowest 50% of atoms held. In rev-vdW-DF2 its surface energy is 8% above that of the lowest face that was tried, (110). In rev-vdW-DF2's tests of this slab with Cl, CO and an adatom, a finer k-mesh than the energies' moved an energy of adsorption by up to 0.03 eV (1.5%), a wider cell (where the site was the same) by 0.010 eV (0.6%), and more held layers by 0.06 eV (3.7%), where the percentages are of those energies' mean size.", "method": "Plane-wave PAW DFT in our DFT code. rev-vdW-DF2 made the structures and vibrations, from starts that learned potentials proposed, and r²SCAN+rVV10, optB88-vdW and RPBE are single points on those structures. optB88-vdW is close kin to rev-vdW-DF2, so their agreement shows little, and RPBE has no dispersion, so it binds large fragments too weakly. A star marks what is adsorbed. Each fragment is alone in its cell on a clean face, where a film that grows is crowded and rough. Energies are electronic, with no zero-point energy unless they say so. The slab is Mo84, with its lowest 42 atoms held, in a cell of 1.20 nm² by 25 Å, with a dipole correction. Its k-mesh is 2×2 shifted for structures and 3×3 shifted for energies, which are extrapolated from a Gaussian smearing of 0.2 eV. Each energy had a search for lower electronic states. rev-vdW-DF2's also tested for a magnet, and the other methods have spin only where it found one. Wavenumbers are with the slab held still, so by the reduced mass the stretch of a bond to one of its atoms is too low, by up to about half where that atom is much the lighter. Reactants and products are each at their lowest found, and apart, from runs that aren't among those timed here. Atoms count as bonded within 1.22 times the sum of their covalent radii plus 0.1 Å, and hollows of different stacking aren't told apart.", "search": "The learned potential PET-MAD began 18 scans and 40 guesses with the bonds half made, and refined the lowest, which it also tried at 24 other places. Another learned potential climbed from 32 copies of the lowest tops. DFT tried 4 of the lowest paths, and a lower one may exist. Moves between sites and conformers are taken to be faster than the step. One calculator jumped between all these structures, which is the likely cause of any warning on its trajectory's energy.", "known_errors": ["Against 15 barriers of small molecules on Ru, Rh, Ir and NiAl, derived from measurements (three are those of functionals that match molecular beams, one of them RPBE), the mean absolute error was 0.41 eV (46% of the mean size) in rev-vdW-DF2, 0.50 (55%) in r²SCAN+rVV10, 0.35 (39%) in optB88-vdW and 0.16 (18%) in RPBE. On average rev-vdW-DF2 put the 7 from the gas 0.56 eV (77%) too low, the 5 splittings on the surface 0.29 eV (31%) too low and the 3 recombinations 0.28 eV (22%) too high. In rev-vdW-DF2, 29 differences between them of over 0.2 eV (0.87 on average) were 58% off, and 86% had the right sign. So rev-vdW-DF2 missed our pass mark (0.2 eV and 25%, with differences under 50% off and 85% right in sign). RPBE met it. Trends between faces are barely tested. No measured case had a halogen, a precursor or a large ligand, or was on Mo or a silicide.", "A random 162 steps were searched again on PET-MAD alone, about three times as hard and from another seed. In rev-vdW-DF2 its top was over 0.1 eV lower (about 14% of a typical barrier) in 24, and that much higher in 11. Only 10 of the lower ones were converged saddles that lead to the products, and those were at most 0.5 eV lower.", "As a test of the program alone, VASP made r²SCAN+rVV10 single points on the same structures for 1099 steps of smaller fragments without spin. Its barriers differed from our DFT code's by a mean 0.004 eV (0.6% of their mean size), and by at most 0.03."], "outcome": "The top is a saddle that was converged on DFT's forces, with a negative curvature along its mode. DFT relaxations from its two sides gave the structures before and after it. Those could stop at 0.05 eV/Å, so either may be a shelf and no true minimum.", "top_above_the_reactants_eV": {"rev-vdW-DF2": 0.93, "r²SCAN+rVV10": 0.97, "optB88-vdW": 1.03, "RPBE": 0.82, "range": "0.21 eV, 22% of their mean size (0.10 eV without RPBE)"}, "reaction_energy_eV": {"rev-vdW-DF2": -0.14, "r²SCAN+rVV10": -0.16, "optB88-vdW": -0.19, "RPBE": -0.33, "range": "0.19 eV, 93% of their mean size (0.05 eV without RPBE)", "signs": "agree"}, "rates": {"about": "By transition-state theory, at kT/h over the highest in free energy of the top and the two sides, with no tunnelling, diffusion or count of equivalent paths. Where two fragments meet, a constant is per site, and is to be multiplied by both coverages. The adsorbate's atoms vibrate harmonically on a rigid slab, with imaginary modes and those under 50 cm⁻¹ raised to that, which understates the entropy of what is loosely bound.", "°C": [200, 300, 400], "forward": {"rev-vdW-DF2_zero_point_change_to_the_top_eV": -0.09, "rev-vdW-DF2_prefactor_over_the_top_at_300_°C_per_s": "1.6e+13", "log10_rate_constant_per_s": {"rev-vdW-DF2": [4.2, 5.8, 7.0], "r²SCAN+rVV10": [3.8, 5.5, 6.7], "optB88-vdW": [3.1, 5.0, 6.3], "RPBE": [5.4, 6.8, 7.8], "range": [2.3, 1.8, 1.5], "range_without_RPBE": [1.1, 0.8, 0.7]}}, "backward": {"rev-vdW-DF2_zero_point_change_to_the_top_eV": -0.05, "rev-vdW-DF2_prefactor_over_the_top_at_300_°C_per_s": "5.9e+12", "log10_rate_constant_per_s": {"rev-vdW-DF2": [1.8, 3.8, 5.2], "r²SCAN+rVV10": [1.3, 3.3, 4.7], "optB88-vdW": [0.3, 2.5, 4.1], "RPBE": [1.1, 3.1, 4.6], "range": [1.5, 1.3, 1.1], "range_without_RPBE": [1.5, 1.3, 1.1]}}}, "in_rev-vdW-DF2": {"apart": {"CC(O)CHC(C)O*": "C to 4 Mo (×2); C to 1 Mo (×3); O to 2 Mo (×2)", "C*": "C to 4 Mo", "CC(O)CHCO*": "C to 4 Mo; C to 2 Mo (×2); O to 2 Mo; C to 1 Mo; O to 1 Mo"}, "along_the_path": {"before": {"eV_against_the_top_on_the_structures_mesh": -0.8, "parting_C6–C7_Å": 1.46, "bonded": "C to 4 Mo (×4); O to 1 Mo (×2); C to 2 Mo"}, "top": {"eV_against_the_top_on_the_structures_mesh": 0.0, "parting_C6–C7_Å": 2.05, "bonded": "C to 4 Mo (×4); O to 1 Mo (×2); C to 2 Mo"}, "after": {"eV_against_the_top_on_the_structures_mesh": -1.08, "parting_C6–C7_Å": 2.98, "bonded": "C to 4 Mo (×2); C to 2 Mo; O to 1 Mo (×2); C to 1 Mo; C to 3 Mo"}}, "at_the_top": {"bonds_to_the_slab_Å": {"C1–Mo(s)": [2.14, 2.19, 2.26, 2.35], "C2–Mo(s)": [2.49, 2.5, 2.59, 2.6], "O3–Mo(s)": [2.0], "C4–Mo(s)": [2.25, 2.42], "C6–Mo(s)": [2.19, 2.35, 2.46, 2.67], "C7–Mo(s)": [2.08, 2.1, 2.18, 2.19], "O8–Mo(s)": [2.03]}, "own_bonds_Å": {"C1–C2": 1.46, "C2–O3": 1.37, "C2–C4": 1.53, "C4–H5": 1.1, "C4–C6": 1.48, "C6–O8": 1.33}, "bader_charge_e": -3.65, "bader_charges_e": {"C1": -0.93, "C2": 0.4, "O3": -1.05, "C4": -0.32, "H5": 0.1, "C6": 0.29, "C7": -1.1, "O8": -1.05}, "work_function_eV": {"clean": 4.27, "with_it": 4.55}, "d_band_centre_of_the_bonded_atoms_when_clean_eV": -0.17, "largest_move_of_a_slab_atom_Å": 0.21, "wavenumbers_cm-1": "362i 172 229 260 275 294 352 383 392 411 448 466 508 528 574 634 753 822 962 986 1087 1134 1207 2987", "structure_Å": "C1 0.00 0.00 0.52; C2 -0.39 -1.32 1.01; O3 -1.57 -1.55 1.66; C4 0.71 -2.28 1.51; H5 0.56 -2.44 2.58; C6 1.53 -3.37 0.95; C7 3.43 -2.75 0.45; O8 1.75 -4.43 1.72; Mo(s) -0.59 -0.66 -1.49; Mo(s) 1.15 1.39 -0.65; Mo(s) 2.04 -1.10 0.12; Mo(s) -1.42 1.69 0.04; Mo(s) 0.07 -3.12 -0.66; Mo(s) -2.40 -2.46 0.10; Mo(s) 2.69 -3.53 -1.46; Mo(s) 1.15 -5.53 0.11; Mo(s) 4.54 -1.42 -0.74; Mo(s) 5.08 -3.96 0.09"}}, "run_times": ["a search for a fragment's poses with the learned potential PET-MAD (92 atoms): 1,076 s on 16 vCPUs (Intel Xeon).", "a search for a step's saddles with the learned potential PET-MAD (92 atoms): 1,020 s on 16 vCPUs (AMD EPYC).", "rev-vdW-DF2 search for a saddle and its ends in our DFT code, with the learned potential PET-MAD choosing the steps, 2 runs (92 atoms): 1,937 to 3,548 s each on 16 vCPUs (Intel Xeon).", "rev-vdW-DF2 relaxation of a slab in our DFT code (84 atoms): 71 s on 16 vCPUs (Intel Xeon).", "rev-vdW-DF2 single point on a slab in our DFT code, with a search for lower electronic states, 3 runs (84 to 92 atoms): 55 to 929 s each on 16 vCPUs (AMD EPYC, Intel Xeon).", "r²SCAN+rVV10 single point on a slab in our DFT code, with a search for lower electronic states, 2 runs (84 to 92 atoms): 183 to 238 s each on 16 vCPUs (AMD EPYC).", "optB88-vdW single point on a slab in our DFT code, with a search for lower electronic states, 2 runs (84 to 92 atoms): 81 to 103 s each on 16 vCPUs (AMD EPYC, Intel Xeon).", "RPBE single point on a slab in our DFT code, with a search for lower electronic states, 2 runs (84 to 92 atoms): 60 to 168 s each on 16 vCPUs (AMD EPYC, Intel Xeon).", "searches for saddles and their ends with a learned potential, and not DFT (92 atoms): 28 s on one shared H100.", "rev-vdW-DF2 force constants of an adsorbate by finite differences in our DFT code, 2 runs (92 atoms): 574 to 1,065 s each on 16 vCPUs (AMD EPYC)."]}